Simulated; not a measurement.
{"formula": "La8PtSn2", "space_group": "C2/m", "property": "Mössbauer parameters", "of": {"nucleus": "119Sn"}, "method": {"name": "r²SCAN", "program": "dft", "known_error": "In our tests its isomer shifts missed 27 measured ones by 0.12 mm/s on average, and its splittings were typically a quarter off, and too large for tin(II)."}, "notes": ["The parameters are for atoms at rest. Velocities are for the γ ray of 23.87 keV. The splitting has the sign of eQVzz, for the excited level's tabulated quadrupole moment Q of −132 mb (Stone, IAEA, INDC(NDS)-0833, 2021).", "The isomer shift is against CaSnO₃ or SnO₂, from the density at the nucleus by a straight line that is fitted to the measured shifts of 27 sites. How well it ranks similar crystals hasn't been tested.", "Spin–orbit coupling is left out, which can move the gradients at and beside Pt and Sn. In our tests it moved some heavy elements' by next to nothing, and Bi's in Bi₂Se₃ by over half."], "values": {"sites": {"Sn": {"isomer_shift_mm_per_s": 1.84, "quadrupole_splitting_mm_per_s": -0.58, "Vzz_1e21_V_per_m2": 6.6, "asymmetry": 0.59, "Vzz_axis": "at 74° to its shortest bond (to La)"}}}, "structure": {"cell": {"a": 20.34, "b": 5.238, "c": 7.08, "beta": 107.27}, "sites": [["La", "4i", 0.089, 0, 0.4528], ["La", "4i", 0.1495, 0, 0.9904], ["La", "4i", 0.2809, 0, 0.6904], ["La", "4i", 0.4857, 0, 0.2084], ["Pt", "2a", 0, 0, 0], ["Sn", "4i", 0.3236, 0, 0.2658]], "relaxed_in": "r²SCAN", "starting_structure": "a calculated one from the Alexandria database"}, "ground_state": {"method": "r²SCAN", "program": "dft", "energy_above_hull_meV_per_atom": 54, "magnetic_order": "none"}, "notes_on_the_results": {"notes": ["By Löwdin's projections, Sn's valence shell holds 1.36 s and 3.03 p electrons, of which the p orbital along the axis of Vzz holds 1.00 electrons, and the two across it 1.01 each on average. These counts move charge from anions to cations, so they compare only between sites with like neighbours, and to about 0.03 electron. In our tests an imbalance of under 0.2 electron followed the gradient poorly. In a few test crystals an s electron was worth about +3.6 mm/s of shift, and a p electron −0.4."]}, "run_times": {"this_property": ["r²SCAN single point with electric field gradients, 2 runs (11 atoms): 17 s (576 k-points) and 19 s (240 k-points) on 16 vCPUs.", "r²SCAN single point (11 atoms, 240 k-points): 29 s on 16 vCPUs (Intel Xeon).", "Together these used 17 vCPU-minutes."]}}